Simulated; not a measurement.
{"formula": "Y4Ni3Pt", "space_group": "Pmm2", "property": "relaxed structure and formation energy", "method": {"name": "r²SCAN", "program": "dft", "known_error": "On alloys and other crystals with few anions or none in our tests, it missed measured formation enthalpies by 0.05 eV per atom and volumes by 1.5% on average. Its competing phases and elements may have used any of our builds. Put on one zero, their energies agreed within 0.13 meV per atom in nine of ten, but about one magnetic run in fifty ended in another state."}, "notes": ["A learned potential took the relaxation's first steps, and DFT finished it. No distortion of lower symmetry was looked for, except any that an order of spins or orbitals brings, so the crystal may be unstable against one.", "The values with spin–orbit coupling rest on a further run, with no atom moved. All the others leave it out.", "The hull is built from a list of measured and predicted phases of these elements, in the same method. Most of those were relaxed by a learned potential and then loosely by DFT, which in a few left the potential's cell as it was.", "In our tests the cohesive energies of 22 transition metals missed by 0.4 eV per atom on average, and a compound carries its elements' errors in proportion.", "The states at the Fermi level are averaged over about 0.1 eV.", "A label such as Y1 counts that element's sites, in the structure's order.", "The formation energy is relative to hcp Y (ferromagnetic in r²SCAN, unlike the real metal; the moments lower that metal by about 40 meV per Y atom), ferromagnetic fcc Ni and fcc Pt."], "structure": {"cell": {"a": 3.825, "b": 4.191, "c": 10.311}, "sites": [["Y", "1a", 0, 0, 0], ["Y", "1b", 0, 0.5, 0.2872], ["Y", "1c", 0.5, 0, 0.5037], ["Y", "1d", 0.5, 0.5, 0.7777], ["Ni", "1a", 0, 0, 0.708], ["Ni", "1b", 0, 0.5, 0.5751], ["Ni", "1c", 0.5, 0, 0.2231], ["Pt", "1d", 0.5, 0.5, 0.0658]], "relaxed_in": "r²SCAN", "before_relaxation": {"source": "a calculated one from the Alexandria database", "space_group": "Pmm2", "cell": {"a": 3.784, "b": 4.292, "c": 10.299}, "sites": [["Y", "1a", 0, 0, 0], ["Y", "1b", 0, 0.5, 0.2868], ["Y", "1c", 0.5, 0, 0.5038], ["Y", "1d", 0.5, 0.5, 0.7774], ["Ni", "1a", 0, 0, 0.7103], ["Ni", "1b", 0, 0.5, 0.5722], ["Ni", "1c", 0.5, 0, 0.2237], ["Pt", "1d", 0.5, 0.5, 0.0646]]}}, "values": {"formation_energy_eV_per_atom": -0.615, "energy_above_hull_meV_per_atom": 5, "cohesive_energy_eV_per_atom": 5.13, "band_gap_eV": 0.0, "states_at_fermi_level_per_eV_per_atom": 0.73, "unenhanced_sommerfeld_coefficient_mJ_per_K2_per_mol_of_atoms": 1.72, "density_g_per_cm3": 7.3, "volume_Å3_per_atom": 20.66, "magnetic_order": "none", "formation_energy_with_spin_orbit_eV_per_atom": -0.61, "band_gap_with_spin_orbit_eV": 0.0, "states_at_fermi_level_with_spin_orbit_per_eV_per_atom": 0.72, "dimensions_of_bonding": 3, "is_polar": true, "nearest_neighbours_Å": {"Ni–Ni": 2.5, "Ni–Pt": 2.65, "Y–Ni": 2.83, "Y–Pt": 2.92}, "neighbours": {"Y1": "4 Pt at 2.92 Å, 3 Ni (2 at 2.99 and 1 at 3.01 Å) and 6 Y (2 at 3.63 and 4 at 3.65 Å)", "Y2": "5 Ni (4 at 2.91 and 1 at 2.97 Å), 2 Pt at 2.98 Å and 6 Y (4 at 3.61 and 2 at 3.63 Å)", "Y3": "7 Ni (2 at 2.85, 1 at 2.89 and 4 at 2.93 Å) and 6 Y (2 at 3.52 and 4 at 3.61 Å)", "Y4": "6 Ni (2 at 2.83 and 4 at 2.93 Å), 1 Pt at 2.97 Å and 6 Y (2 at 3.52 and 4 at 3.65 Å)", "Ni1 and Ni2": "2 Ni at 2.50 Å (114° apart) and 7 Y at 2.83 to 3.01 Å", "Ni3": "2 Pt at 2.65 Å and 7 Y (1 at 2.89, 4 at 2.91 and 2 at 2.99 Å)", "Pt": "2 Ni at 2.65 Å (105° apart) and 7 Y (4 at 2.92, 1 at 2.97 and 2 at 2.98 Å)"}, "shortest_distances_of_other_pairs_Å": {"Pt–Pt": 3.83}, "lowest_mixture_of_other_formulas": [{"formula": "YNi", "space_group": "Pnma", "share_of_atoms": 0.5, "formation_energy_eV_per_atom": -0.374, "structure_is_from": "the Materials Project"}, {"formula": "Y2NiPt", "space_group": "P2_1/m", "share_of_atoms": 0.5, "formation_energy_eV_per_atom": -0.865, "structure_is_from": "Alexandria"}], "energy_above_that_mixture_meV_per_atom": 5}, "notes_on_the_results": {"notes": ["Another structure of this formula, one from OQMD in space group Pm, lies 3 meV per atom below the crystal, which counts as a tie, and has nearly the same volume.", "No lower state came from starting with parallel or opposed spins."]}, "run_times": {"relaxation_and_ground_state": ["The learned potential PET-OMat, first guess at the structure, which DFT may not use (8 atoms): 6 s on 4 vCPUs (AMD EPYC).", "r²SCAN single point, 13 runs (8 atoms): from 14 s (196 k-points, light settings) to 33 s (196 k-points, spin-polarised, light settings) on 4 vCPUs (AMD EPYC), summing to 6.0 min.", "r²SCAN relaxation, 2 runs (8 atoms, 6 steps): 15 s (240 k-points) and 23 s (528 k-points) on 16 vCPUs (AMD EPYC).", "r²SCAN single point with band energies (8 atoms, 288 k-points, bands at 249 k-points): 18 s on 16 vCPUs (AMD EPYC).", "r²SCAN single point with density of states (8 atoms, 120 k-points, 960-point k-mesh for the density of states): 31 s on 4 vCPUs (AMD EPYC).", "r²SCAN+SOC single point with density of states (8 atoms, 120 k-points, 960-point k-mesh for the density of states): 33 s on 16 vCPUs (AMD EPYC).", "Together these used 50 vCPU-minutes."]}}